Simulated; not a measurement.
{"material": "amorphous SiO₂/largely crystalline HfO₂ with an oxide layer of 75% Rb and 25% Mg", "family": "dipole layers between amorphous silica and largely crystalline hafnia", "design": {"dopant": "Rb", "codopant": "Mg", "share": 25}, "added_cations_1e14_per_cm2": {"Mg": 1.81, "Rb": 5.44}, "method": "Learned potentials made this structure. NEP89 quenched the two films, and PET-MAD relaxed them, and then, with every mass set to 25 u, melted the middle of the stack at 5000 K, held it at 3200 K for 4.5 ps, cooled it to 1400 K in 9 ps and then to 100 K, and relaxed it. r²SCAN at 500 eV (PAW, Γ point, dipole correction) then relaxed it for up to 12 steps, towards 0.12 eV/Å. Atoms tagged 0 stayed where the potentials put them, and those tagged 2 moved as one body. The undoped stacks' and crystalline oxides' values were calculated beforehand in the DFT code, with the same PAW files. A threshold shift is the vacuum step of a blank, which is the same stack with a layer of HfO₂, less this stack's.", "check_against_measurements": "This method missed its check: for six elements, differences between mean shifts were 0.32 V off, where 0.25 was allowed and predicting no change gives 0.44. That supports a large change's direction, and not its size. The other quantities are unchecked. No measured shift was compared for Rb.", "limits": "There is no silicon channel, gate metal or fixed charge, and the layer was put at the interface by hand. The potentials have no explicit long-range electrostatics. PET-MAD's energies favour large dipoles more than r²SCAN's do, so it probably exaggerates differences between layers. The slab's free faces can set its gap. The melt's height is fixed by an assumed volume for each oxide, which the added thickness mostly repeats.", "note": "This is one small glass. Its step scatters from glass to glass by 0.6 to 1.2 V, depending on the layer, so only the mean of many is a prediction. A state's shares are as the DFT code divides it among the atoms, and another division would give other shares.", "zero_of_the_shifts": "The blank only adds HfO₂ to HfO₂, which should shift nothing, yet its vacuum step lies 0.26 ± 0.05 V from that of the stack with no layer, for an unknown cause. So the zero of these shifts is unsure by about that much, and those from the blank were mostly more negative than the measured ones.", "threshold_shift_of_all_cells_V": {"mean": -1.719, "standard_error": 0.12, "cells": 122, "mean_from_the_stack_with_no_layer": -1.463}, "r2SCAN": {"vacuum_step_hafnia_less_silica_eV": 0.151, "slab_gap_eV": 3.786, "highest_filled_state_shares": {"O": 0.94, "Si": 0.0, "Hf": 0.06, "Rb": 0.01, "Mg": 0.0}, "lowest_empty_state_shares": {"O": 0.65, "Si": 0.2, "Hf": 0.03, "Rb": 0.12, "Mg": 0.0}, "threshold_shift_V": -1.826, "largest_force_left_eV_per_angstrom": 0.074, "dopants": {"Mg": {"effective_coordination_number": 4.5, "oxygen_bond_angstrom": 2.031, "share_of_its_oxygens_on_Si": 0.11, "share_of_its_oxygens_on_Hf": 0.89}, "Rb": {"effective_coordination_number": 5.43, "oxygen_bond_angstrom": 2.905, "share_of_its_oxygens_on_Si": 0.59, "share_of_its_oxygens_on_Hf": 0.45}}, "Si_O_Si_bridges": 46, "oxygens_on_one_Si": 4, "O_O_bonds": 0}, "structure_from_the_learned_potentials": {"cell_angstrom": [10.5, 10.5, 29.0], "elements": "O O O Si O O O Si Si Si O O O O Si O O O O O O O O O O Si Si O O O Si Si O Si O O Si O O O Si Si Si O Si O O Si O O O O O O O O Si O Si O O Si Si O Si O Si Si O Si O O O Hf O O Hf O O Hf O O O Hf O O Hf Hf Hf O O Hf Hf O O O Hf Hf O O O O O O O Hf O Hf Hf Hf O O O O O O O Hf O O Hf O O Hf O Hf O O O Hf Hf O Hf O O O O O O O O Hf Hf O Rb Rb Rb Rb Mg Rb O O O Mg O Rb O", "tags": "1001110110101101100000101001101011100010000010100111001000101100001101112212211111121222211122112122221221111212122211112211211111112121122221211111111111111", "positions_angstrom": [[7.998, 10.418, 11.847], [8.244, 7.063, 5.062], [1.873, 1.411, 6.881], [3.112, 3.558, 13.241], [2.988, 5.024, 12.449], [2.384, 6.228, 10.063], [1.326, 9.439, 7.15], [6.414, 5.051, 10.469], [9.799, 2.715, 9.479], [7.905, 9.722, 8.358], [5.631, 0.898, 11.127], [9.821, 8.393, 6.34], [7.388, 5.125, 11.687], [1.87, 2.586, 12.727], [4.308, 3.884, 6.271], [1.141, 0.354, 11.386], [2.957, 3.712, 14.795], [9.495, 9.501, 8.687], [7.973, 9.884, 5.147], [5.726, 4.216, 5.547], [7.394, 2.097, 5.414], [3.8, 10.243, 7.376], [9.838, 1.832, 12.568], [7.485, 3.846, 7.464], [7.236, 5.759, 9.182], [7.238, 3.66, 5.851], [0.405, 1.994, 6.631], [0.586, 2.751, 10.458], [5.861, 3.562, 9.912], [1.698, 5.361, 7.617], [4.509, 9.518, 13.134], [2.68, 9.256, 7.998], [3.296, 3.829, 10.239], [1.939, 9.423, 11.193], [8.61, 1.931, 10.291], [7.784, 0.582, 7.477], [1.443, 4.853, 6.087], [3.001, 4.612, 5.576], [7.161, 2.194, 12.709], [8.394, 4.509, 5.072], [8.338, 4.94, 8.322], [3.43, 1.327, 7.271], [1.965, 6.646, 8.556], [0.536, 7.417, 8.613], [6.536, 10.042, 11.159], [4.382, 4.26, 7.874], [9.397, 4.274, 9.336], [0.031, 8.687, 7.743], [7.431, 8.528, 7.319], [2.405, 9.524, 9.589], [5.13, 0.504, 13.607], [5.788, 8.966, 12.128], [0.649, 3.451, 5.994], [0.347, 5.81, 5.283], [6.957, 9.57, 9.66], [4.195, 2.248, 6.184], [9.213, 5.822, 5.598], [9.158, 5.789, 7.225], [5.586, 1.702, 12.579], [9.852, 1.128, 5.75], [3.286, 9.659, 12.109], [0.82, 1.834, 11.774], [8.248, 0.815, 5.923], [3.086, 7.684, 7.938], [8.273, 8.459, 5.904], [10.147, 2.132, 8.026], [3.419, 5.3, 10.892], [4.413, 3.323, 9.197], [3.798, 1.894, 8.743], [8.392, 1.516, 11.868], [1.017, 8.246, 11.653], [4.953, 5.839, 10.761], [9.222, 1.094, 21.662], [5.298, 9.931, 22.363], [4.374, 6.325, 16.005], [4.024, 2.788, 23.56], [5.497, 6.252, 22.05], [2.534, 1.495, 18.319], [9.581, 8.012, 21.23], [3.702, 4.656, 19.513], [7.146, 6.171, 16.0], [1.934, 8.104, 18.217], [2.17, 4.471, 18.186], [2.918, 7.814, 23.307], [8.219, 9.806, 19.464], [1.13, 4.464, 21.867], [5.391, 2.718, 22.02], [7.852, 1.052, 23.198], [0.46, 6.461, 21.85], [9.576, 4.858, 14.813], [7.368, 4.959, 18.427], [9.2, 0.994, 19.238], [2.678, 4.467, 23.17], [3.478, 9.769, 23.755], [8.995, 3.914, 21.457], [7.294, 7.001, 20.976], [0.059, 2.662, 22.127], [4.245, 0.812, 19.457], [6.097, 8.2, 22.852], [6.946, 6.039, 23.547], [3.884, 4.372, 21.524], [6.412, 4.437, 21.643], [4.888, 6.259, 19.643], [8.812, 9.573, 23.16], [1.223, 8.409, 22.397], [0.923, 6.314, 18.276], [4.554, 2.924, 12.735], [3.09, 7.961, 16.213], [8.954, 4.249, 19.476], [8.073, 7.673, 22.722], [7.336, 3.075, 16.326], [9.22, 2.721, 23.68], [5.438, 1.133, 17.887], [1.547, 2.797, 23.732], [1.648, 6.223, 23.611], [1.202, 0.806, 22.192], [4.431, 8.17, 17.705], [8.407, 7.834, 19.331], [0.233, 10.14, 19.718], [10.027, 4.306, 17.728], [10.309, 9.902, 21.599], [3.951, 7.842, 21.649], [5.134, 9.619, 20.217], [6.236, 2.938, 17.966], [6.235, 0.108, 23.938], [5.801, 6.353, 17.48], [10.372, 1.1, 17.621], [4.856, 2.808, 19.856], [4.214, 8.647, 14.438], [3.613, 8.089, 19.581], [8.456, 4.731, 16.31], [1.75, 6.418, 16.321], [7.984, 4.365, 23.045], [6.926, 7.815, 18.138], [6.515, 0.99, 21.633], [2.247, 6.378, 20.028], [10.46, 2.624, 19.926], [6.745, 2.804, 23.528], [9.376, 6.098, 23.058], [3.901, 0.992, 21.684], [4.103, 6.08, 23.569], [1.488, 10.272, 18.03], [2.777, 1.188, 23.331], [7.825, 2.463, 19.154], [5.75, 6.125, 13.654], [6.455, 9.809, 16.258], [0.334, 2.289, 15.161], [9.039, 7.683, 10.877], [3.121, 4.851, 16.325], [10.13, 7.747, 15.025], [10.098, 5.869, 19.972], [9.753, 7.377, 17.873], [2.777, 9.915, 19.599], [1.041, 2.841, 18.304], [1.962, 9.677, 16.175], [10.193, 4.99, 12.29], [4.786, 4.383, 17.719]]}, "structure_after_r2SCAN": {"cell_angstrom": [10.5, 10.5, 29.0], "elements": "O O O Si O O O Si Si Si O O O O Si O O O O O O O O O O Si Si O O O Si Si O Si O O Si O O O Si Si Si O Si O O Si O O O O O O O O Si O Si O O Si Si O Si O Si Si O Si O O O Hf O O Hf O O Hf O O O Hf O O Hf Hf Hf O O Hf Hf O O O Hf Hf O O O O O O O Hf O Hf Hf Hf O O O O O O O Hf O O Hf O O Hf O Hf O O O Hf Hf O Hf O O O O O O O O Hf Hf O Rb Rb Rb Rb Mg Rb O O O Mg O Rb O", "tags": "1001110110101101100000101001101011100010000010100111001000101100001101112212211111121222211122112122221221111212122211112211211111112121122221211111111111111", "positions_angstrom": [[8.114, 10.501, 11.824], [8.244, 7.063, 5.062], [1.873, 1.411, 6.881], [3.261, 3.692, 13.258], [3.106, 5.137, 12.437], [2.404, 6.242, 10.06], [1.326, 9.439, 7.15], [6.447, 5.059, 10.439], [9.866, 2.759, 9.482], [7.905, 9.722, 8.358], [5.751, 0.994, 11.084], [9.821, 8.393, 6.34], [7.446, 5.102, 11.635], [1.96, 2.776, 12.752], [4.308, 3.884, 6.271], [1.387, 0.481, 11.473], [3.254, 3.902, 14.809], [9.495, 9.501, 8.687], [7.973, 9.884, 5.147], [5.726, 4.216, 5.547], [7.394, 2.097, 5.414], [3.8, 10.243, 7.376], [9.957, 1.891, 12.564], [7.485, 3.846, 7.464], [7.245, 5.782, 9.153], [7.238, 3.66, 5.851], [0.405, 1.994, 6.631], [0.673, 2.787, 10.435], [5.887, 3.572, 9.884], [1.698, 5.361, 7.617], [4.664, 9.565, 13.075], [2.68, 9.256, 7.998], [3.337, 3.868, 10.243], [2.022, 9.485, 11.205], [8.679, 2.004, 10.304], [7.784, 0.582, 7.477], [1.443, 4.853, 6.087], [3.001, 4.612, 5.576], [7.256, 2.246, 12.724], [8.394, 4.509, 5.072], [8.338, 4.94, 8.322], [3.43, 1.327, 7.271], [1.965, 6.646, 8.556], [0.536, 7.417, 8.613], [6.649, 10.139, 11.148], [4.382, 4.26, 7.874], [9.442, 4.306, 9.308], [0.031, 8.687, 7.743], [7.431, 8.528, 7.319], [2.404, 9.558, 9.579], [5.183, 0.587, 13.529], [5.946, 9.037, 12.097], [0.649, 3.451, 5.994], [0.347, 5.81, 5.283], [6.994, 9.595, 9.665], [4.195, 2.248, 6.184], [9.213, 5.822, 5.598], [9.158, 5.789, 7.225], [5.676, 1.789, 12.541], [9.852, 1.128, 5.75], [3.426, 9.577, 12.052], [0.951, 1.946, 11.801], [8.248, 0.815, 5.923], [3.086, 7.684, 7.938], [8.273, 8.459, 5.904], [10.147, 2.132, 8.026], [3.493, 5.35, 10.87], [4.429, 3.322, 9.197], [3.798, 1.894, 8.743], [8.5, 1.601, 11.882], [1.024, 8.366, 11.663], [5.012, 5.886, 10.692], [9.967, 1.445, 21.62], [6.044, 10.281, 22.321], [4.922, 6.557, 16.054], [4.77, 3.139, 23.518], [6.243, 6.602, 22.008], [3.237, 1.837, 18.267], [10.312, 8.371, 21.176], [4.399, 4.983, 19.487], [7.715, 6.482, 15.906], [2.636, 8.405, 18.199], [2.832, 4.797, 18.198], [3.663, 8.164, 23.264], [8.918, 10.156, 19.372], [1.875, 4.815, 21.825], [6.137, 3.069, 21.978], [8.597, 1.402, 23.156], [1.206, 6.811, 21.808], [10.126, 5.171, 14.698], [8.037, 5.282, 18.37], [9.898, 1.346, 19.235], [3.423, 4.818, 23.127], [4.224, 10.119, 23.713], [9.73, 4.256, 21.415], [8.018, 7.347, 20.931], [0.805, 3.013, 22.085], [4.941, 1.158, 19.418], [6.842, 8.55, 22.81], [7.692, 6.389, 23.505], [4.629, 4.722, 21.482], [7.158, 4.787, 21.601], [5.576, 6.588, 19.57], [9.557, 9.923, 23.118], [1.969, 8.759, 22.355], [1.581, 6.64, 18.287], [4.658, 3.021, 12.672], [3.654, 8.205, 16.257], [9.644, 4.589, 19.435], [8.818, 8.023, 22.679], [8.05, 3.41, 16.29], [9.966, 3.072, 23.638], [6.134, 1.471, 17.836], [2.292, 3.148, 23.69], [2.394, 6.573, 23.569], [1.947, 1.156, 22.15], [5.125, 8.492, 17.634], [9.103, 8.183, 19.286], [0.938, 10.483, 19.676], [10.686, 4.657, 17.666], [11.054, 10.252, 21.556], [4.697, 8.192, 21.606], [5.838, 9.962, 20.148], [6.933, 3.268, 17.943], [6.981, 0.459, 23.896], [6.438, 6.669, 17.456], [11.056, 1.44, 17.6], [5.586, 3.145, 19.817], [4.491, 8.672, 14.36], [4.346, 8.442, 19.548], [9.093, 5.113, 16.271], [2.307, 6.687, 16.311], [8.729, 4.715, 23.003], [7.626, 8.105, 18.091], [7.26, 1.34, 21.591], [2.938, 6.727, 20.041], [11.178, 2.988, 19.875], [7.491, 3.154, 23.486], [10.122, 6.448, 23.015], [4.647, 1.342, 21.642], [4.848, 6.43, 23.527], [2.177, 10.619, 17.994], [3.522, 1.538, 23.289], [8.527, 2.807, 19.131], [6.072, 6.198, 13.692], [7.111, 10.082, 16.3], [0.473, 2.507, 15.164], [8.98, 7.718, 10.978], [3.654, 5.092, 16.316], [10.851, 8.004, 14.864], [10.776, 6.213, 19.937], [10.437, 7.718, 17.824], [3.478, 10.251, 19.541], [1.723, 3.165, 18.232], [2.576, 9.966, 16.148], [10.596, 5.222, 12.172], [5.458, 4.669, 17.692]]}, "run_times": ["melt and quench of 2 cells with the learned potential PET-MAD, 64 runs (157 atoms): 2,213 to 6,063 s each on 4 vCPUs (AMD EPYC, Intel Xeon).", "r²SCAN relaxation, 122 runs (157 atoms): 121 to 1,077 s each on 16 vCPUs (AMD EPYC, Intel Xeon).", "HSE06 single point, 4 runs (157 atoms): 434 to 821 s each on 16 vCPUs (AMD EPYC, Intel Xeon)."]}